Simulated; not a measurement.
{"formula": "Ca3MnBr8", "space_group": "R-3m", "property": "band gap", "method": {"name": "HSE06, without phonons or spin–orbit coupling", "program": "dft"}, "notes": ["Whether the gap is direct is judged in the zone of the magnetic cell, which is twice as large as the crystal's primitive cell and folds its bands.", "Excitations within a partly filled d shell can absorb light far below this gap.", "The remaining notes are on the crystal's structure and ground state.", "r²SCAN+U+rVV10 can choose the wrong magnetic order, or give one to a crystal that really has none."], "structure": {"cell": {"a": 8.267, "c": 18.8}, "sites": [["Ca", "9d", 0.5, 0, 0.5], ["Mn", "3b", 0, 0, 0.5], ["Br", "6c", 0, 0, 0.2505], ["Br", "18h", 0.1577, 0.8423, 0.5818]], "relaxed_in": "r²SCAN+U+rVV10 (U = 1.7 eV on Mn)", "starting_structure": "a calculated one from the Alexandria database"}, "values": {"band_gap_eV": 4.76, "gap_type": "direct", "least_direct_gap_eV": 4.76, "sizes_of_the_largest_moments_within_atomic_spheres_μB": {"Mn": 4.59}}, "ground_state": {"method": "r²SCAN+U+rVV10", "program": "dft", "energy_above_hull_meV_per_atom": 11, "band_gap_eV": 4.03, "magnetic_order": "antiferromagnetic"}, "notes_on_the_results": {"notes": ["The remaining notes are on the crystal's structure and ground state.", "The crystal's relaxation began in space group C2/m with 12 atoms in the primitive cell, and ended within 0.03 Å of the higher symmetry of space group R-3m.", "The spins lie 7.9 Å or more apart and hardly couple, so they would be paramagnetic at all but the lowest temperatures."], "on_the_method": {"known_error": "We have no test on such salts of divalent manganese, and in our tests on ten ionic halides without moments, to which it gave 4 to 6 eV, HSE06 was 1.1 to 2.6 eV narrower than the measured band gap."}}, "run_times": {"this_property": ["HSE06 single point with band energies (24 atoms, 8 k-points, bands at 5 k-points, spin-polarised): 2.3 min on 32 vCPUs (Intel Xeon)."]}}